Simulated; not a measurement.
{"formula": "KBi3O4I2", "space_group": "Amm2", "property": "relaxed structure and formation energy", "method": {"name": "r²SCAN", "program": "dft", "known_error": "On oxides and halides in our tests, it missed measured formation enthalpies by 0.07 eV per atom and volumes by 1% on average. Its competing phases and elements may have used any of our builds. Put on one zero, their energies agreed within 0.13 meV per atom in nine of ten, but about one magnetic run in fifty ended in another state."}, "notes": ["A learned potential took the relaxation's first steps, and DFT finished it. No distortion of lower symmetry was looked for, except any that an order of spins or orbitals brings, so the crystal may be unstable against one.", "The values with spin–orbit coupling rest on a further run, with no atom moved. All the others leave it out. In our tests on four compounds of Pb, formation energies lay 0.12 eV per atom below measured enthalpies on average without the coupling, and 0.03 below with it.", "The hull is built from a list of measured and predicted phases of these elements, in the same method. Most of those were relaxed by a learned potential and then loosely by DFT, which in a few left the potential's cell as it was.", "Without spin–orbit coupling, which lowers free atoms of Tl, Pb, Bi and Po, the cohesive energy is too high.", "A label such as Bi1 counts that element's sites, in the structure's order.", "The formation energy is relative to bcc K, rhombohedral Bi, O₂ molecules and solid I₂.", "With spin–orbit coupling a gap in r²SCAN is usually too narrow, so it needn't be nearer the real one than the gap without."], "structure": {"cell": {"a": 5.727, "b": 5.721, "c": 13.949}, "sites": [["K", "2a", 0, 0, 0], ["Bi", "2a", 0, 0, 0.3078], ["Bi", "2b", 0.5, 0, 0.4611], ["Bi", "2b", 0.5, 0, 0.8076], ["O", "8f", 0.2631, 0.2363, 0.382], ["I", "2a", 0, 0, 0.6543], ["I", "2b", 0.5, 0, 0.1405]], "relaxed_in": "r²SCAN", "before_relaxation": {"source": "a calculated one, made by putting other elements into a structure from the Materials Project or the Crystallography Open Database and relaxing it with the learned potential PET-OMat", "space_group": "Amm2", "cell": {"a": 5.78, "b": 5.766, "c": 14.217}, "sites": [["K", "2a", 0, 0, 0], ["Bi", "2a", 0, 0, 0.3065], ["Bi", "2b", 0.5, 0, 0.4587], ["Bi", "2b", 0.5, 0, 0.806], ["O", "8f", 0.262, 0.2379, 0.3812], ["I", "2a", 0, 0, 0.6546], ["I", "2b", 0.5, 0, 0.1448]]}}, "values": {"formation_energy_eV_per_atom": -1.318, "energy_above_hull_meV_per_atom": 17, "cohesive_energy_eV_per_atom": 3.48, "band_gap_eV": 2.22, "gap_is_direct": false, "least_direct_gap_eV": 2.6, "density_g_per_cm3": 7.15, "volume_Å3_per_atom": 22.85, "magnetic_order": "none", "formation_energy_with_spin_orbit_eV_per_atom": -1.183, "band_gap_with_spin_orbit_eV": 1.63, "least_direct_gap_with_spin_orbit_eV": 1.81, "dimensions_of_bonding": 3, "is_polar": true, "nearest_neighbours_Å": {"Bi–O": 2.21, "K–O": 2.69, "K–I": 3.47, "Bi–I": 3.57}, "neighbours": {"K": "4 O at 2.69 Å and 4 I (2 at 3.47 and 2 at 3.58 Å) [KO₄I₄ square antiprism]", "Bi1 and Bi3": "4 O at 2.27 to 2.28 Å, 4 I at 3.57 to 3.69 Å and 2 Bi at 3.57 Å", "Bi2": "4 O at 2.21 Å, 4 Bi at 3.57 Å and 4 I (2 at 3.80 and 2 at 3.93 Å) [1 more I at 4.47 Å]", "O": "3 Bi (1 at 2.21, 1 at 2.27 and 1 at 2.28 Å) and 1 K at 2.69 Å", "I1": "6 Bi (4 at 3.57 and 2 at 3.93 Å) and 2 K at 3.58 Å", "I2": "2 K at 3.47 Å and 6 Bi (4 at 3.69 and 2 at 3.80 Å)"}, "shortest_distances_of_other_pairs_Å": {"K–Bi": 3.92}, "lowest_mixture_of_other_formulas": [{"formula": "Bi3O4I", "space_group": "Pna2_1", "share_of_atoms": 0.8, "formation_energy_eV_per_atom": -1.241, "structure_is_by_analogy": true}, {"formula": "KI", "space_group": "Fm-3m", "share_of_atoms": 0.2, "formation_energy_eV_per_atom": -1.71, "structure_is_from": "the Materials Project"}], "energy_above_that_mixture_meV_per_atom": 17}, "notes_on_the_results": {"notes": ["Through its 4 O and 4 I, Bi1 shares faces with 4 Bi, edges with 6 Bi, and corners with 4 Bi. Through its 4 O and 4 I, Bi2 shares a face with 1 Bi, edges with 8 Bi, and corners with 8 Bi. Through its 4 O and 4 I, Bi3 shares faces with 5 Bi, edges with 2 Bi, and corners with 8 Bi. That count leaves out K.", "Another structure of this formula, one built by analogy with a form of LiBi₃O₄I₂, in space group Cmcm, lies 6 meV per atom below the crystal. That structure has a formation energy of −1.323 eV per atom and 22.8 Å³ per atom, and is listed with 20 atoms in its primitive cell. On its own mesh of k-points, that structure's gap is 2.4 eV in r²SCAN.", "No moments survive from a start with parallel spins.", "The band gap is indirect, from the zone-boundary point k = (0.5, 0.5, 0.5) to the zone-boundary point k = (0, 0, 1). The least direct gap lies at the zone-boundary point k = (0, 0, 1). Here k is in the reciprocal axes of the conventional cell.", "Without spin–orbit coupling, a wide gap in r²SCAN of an oxide of Bi is typically within about 10% of the measured edge of absorption."]}, "run_times": {"relaxation_and_ground_state": ["The learned potential PET-MAD, first guess at the structure, which DFT may not use (10 atoms): 8 s on 4 vCPUs (AMD EPYC).", "r²SCAN single point, 2 runs (10 atoms, 36 k-points): 15 s and 21 s (spin-polarised) on 4 vCPUs (Intel Xeon).", "r²SCAN relaxation (10 atoms, 36 k-points, 7 steps): 59 s on 4 vCPUs (Intel Xeon).", "r²SCAN relaxation (10 atoms, 160 k-points, 2 steps): 9 s on 16 vCPUs (Intel Xeon).", "r²SCAN single point with band energies, 2 runs (10 atoms, 36 k-points): 25 s (bands at 36 k-points) and 63 s (bands at 73 k-points) on 4 vCPUs (Intel Xeon).", "r²SCAN+SOC single point with band energies, 2 runs (10 atoms, 36 k-points): 16 s (with a search for the band edges over many further k-points) and 22 s (bands at 10 k-points) on 16 vCPUs (Intel Xeon).", "Together these used 25 vCPU-minutes."]}}